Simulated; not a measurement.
{"formula": "C14H8N2S2", "space_group": "P2_1/c", "property": "band gap under pressure", "method": {"name": "r²SCAN+rVV10, from cells of slightly less and more volume with the shape and atoms relaxed, at 0 K", "program": "dft", "known_error": "In our tests of r²SCAN on nine mostly stiff crystals without moments, the gap's dE/d ln V was on average 1.0 eV from the measured one and its dE/dP 7 meV per GPa, though a soft crystal's error per GPa can be many times that."}, "notes": ["Its molecules, chains or layers are only weakly bound to one another, so the modulus, and any slope per GPa, is rough.", "The remaining notes are on the crystal's structure and ground state.", "In a crystal of molecules, the gap in r²SCAN+rVV10 was typically 35 to 45% narrower than by G₀W₀ in our tests."], "structure": {"cell": {"a": 8.757, "b": 5.952, "c": 11.359, "beta": 110.7}, "sites": [["C", "4e", 0.0506, 0.0952, 0.0274], ["C", "4e", 0.1992, 0.1049, 0.6647], ["C", "4e", 0.2124, 0.1158, 0.544], ["C", "4e", 0.2789, 0.5612, 0.2508], ["C", "4e", 0.3063, 0.5438, 0.0097], ["C", "4e", 0.3717, 0.7172, 0.2148], ["C", "4e", 0.3848, 0.7089, 0.0953], ["H", "4e", 0.2678, 0.5671, 0.3427], ["H", "4e", 0.315, 0.5346, 0.9171], ["H", "4e", 0.4359, 0.6519, 0.7798], ["H", "4e", 0.4588, 0.6664, 0.5707], ["N", "4e", 0.128, 0.212, 0.969], ["S", "4e", 0.0748, 0.1801, 0.1801]], "relaxed_in": "r²SCAN+rVV10", "starting_structure": "a measured one from the Crystallography Open Database"}, "values": {"gap_slope_with_pressure_meV_per_GPa": -103, "gap_slope_with_log_volume_eV": 1.35, "least_direct_gap_slope_with_log_volume_eV": 1.35, "hydrostatic_bulk_modulus_GPa": 13.1}, "ground_state": {"method": "r²SCAN+rVV10", "program": "dft", "energy_above_hull_meV_per_atom": 213, "band_gap_eV": 2.27, "magnetic_order": "none"}, "notes_on_the_results": {"notes": ["With 2% less and more volume (steps of 0.02 in ln V), and the shape and atoms relaxed, the pressure changes by +0.29 and −0.24 GPa, which is a bulk modulus of 13.1 GPa. Each 1% of volume changes a by 0.63%, b by 0.05% and c by 0.30%, and the angles too.", "The r²SCAN+rVV10 gap changes by −27 meV when squeezed and by +27 meV when stretched, so dE/d ln V is 1.35 eV and dE/dP is −103.0 meV per GPa.", "The gap stays direct, so the least direct gap has nearly the same slope."]}, "run_times": {"this_property": ["r²SCAN+rVV10 relaxation in a fixed cell, 7 runs (52 atoms, 80 k-points): from 10 s (1 step) to 54 s (3 steps) on 16 vCPUs, summing to 3.4 min.", "r²SCAN+rVV10 single point with band energies, 3 runs (52 atoms, 24 k-points): from 7 s (bands at 32 k-points) to 20 s (bands at 41 k-points) on 16 vCPUs, summing to 34 s.", "Together these used 63 vCPU-minutes."]}}